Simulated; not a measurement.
{"formula": "MnPdAuIn", "space_group": "F-43m", "property": "optical response and colour of a metal", "method": {"name": "r²SCAN", "program": "dft", "known_error": "In our tests on 21 metals, its reflectance near 633 nm missed the measured one by 4 percentage points in the median, but by 19 to 28 in copper, TiN and AuAl₂, and in an earlier test by 38 in VN."}, "notes": ["The spectrum is that of independent particles, without local fields or spin–orbit coupling. The free electrons' damping isn't calculated, but taken as 0.1 eV. The transitions between bands are smeared by 0.1 eV, and their lifetimes, which would smooth peaks and dips, are left out.", "A reflectance is a flat surface's at normal incidence, and the colour is that of its mirror reflection in daylight. They and ε are means over polarisations. The film is free-standing and has that mean ε, and the sunlight is AM1.5G. The sphere is far smaller than the wavelength, and a value for a range is a mean over photon energy. The dip is the lowest clear local minimum from 390 to 750 nm, and its place is only rough.", "r²SCAN puts the filled d bands of Au too high, so any transitions from them begin too low, in a true metal by some tenths of an eV. These are the figures of the magnetic order that is given, and can change much with that order. The plasma energy and colour can be far off if the moments are false.", "The lowest plasmon is taken as the first energy at which ε₁ rises through zero with an ε₂ under 2, or under 5 if that zero is sharp. The strongest peak of energy loss can lie far higher. Over 8 eV ε₁ often grazes zero, so the plasmon can be many eV wide, and another zero could have counted. Its energy hasn't been tested against measurement.", "The remaining notes are on the crystal's structure and ground state.", "r²SCAN can give a metal moments that are too large, or that the real one lacks, and can choose the wrong order."], "values": {"unscreened_plasma_energy_of_free_electrons_eV": 7.33, "lowest_plasmon_eV": 11.28, "interband_onset_eV": null, "reflectance_percent": {"450 nm": 33, "550 nm": 42, "633 nm": 78, "650 nm": 80}, "permittivity_at_633_nm": {"ε1": -9.3, "ε2": 4.3}, "dip_in_reflectance": {"wavelength_nm": 460, "reflectance_percent": 32}, "interband_ε2": {"0.5 eV": 52, "0.75 eV": 19, "1 eV": 8.7, "1.25 eV": 16, "1.5 eV": 9.9, "2 eV": 3.4, "3 eV": 11, "5 eV": 6.4}, "plasmonic_quality_−ε1/ε2_at_633_nm": 2.2, "colour_CIELAB": {"L*": 76, "a*": 23, "b*": 20, "C*": 30}, "sunlight_absorbed_by_an_opaque_piece_percent": 29, "daylight_through_a_10_nm_film_percent": 60, "absorption_of_a_small_sphere_in_water_um2_per_um3": {"400 to 700 nm": 29, "700 to 1350 nm": 2.8}, "mean_interband_ε2_from_800_to_2500_nm": 18}, "structure": {"cell": {"a": 6.485}, "sites": [["Mn", "4a", 0, 0, 0], ["Pd", "4c", 0.25, 0.25, 0.25], ["Au", "4d", 0.75, 0.75, 0.75], ["In", "4b", 0.5, 0.5, 0.5]], "relaxed_in": "r²SCAN", "starting_structure": "a calculated one from the Alexandria database"}, "ground_state": {"method": "r²SCAN", "program": "dft", "energy_above_hull_meV_per_atom": 49, "magnetic_order": "ferromagnetic"}, "notes_on_the_results": {"notes": ["The mean ε₁ first rises through zero at 2.38 eV, but with an ε₂ of 5.6 that is too damped to count as a plasmon. The lowest zero that is sharp, or has little loss, is the plasmon at 11.28 eV.", "Up to 8 eV, the mean ε₂ of the transitions between bands has local peaks of 16 at 1.3 eV and 11 at 3.2 eV. It is already over 1 at 0.3 eV, the lowest energy that is looked at, so no onset is given. A clear window, in which it stays under 1 just above the plasmon, is looked for only where the plasmon lies under 5 eV.", "Between 0.5 and 5 eV, a small sphere of it in water absorbs with its most prominent peak at 2.19 eV, where its cross-section for each volume is 63 μm² per μm³ and ε is −3.6 + 3.7i. The sphere's plasmon needs ε₁ near −3.5 and a small ε₂."]}, "run_times": {"this_property": ["r²SCAN single point with independent-particle optics (4 atoms, 16×16×16 k-mesh, 67 bands, k·p interpolation between the k-points, spin-polarised): 73 s on 4 vCPUs (AMD EPYC)."]}}